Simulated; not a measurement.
{"series": "Exchange of hydroxide, oxide or water for C₆H₆O₂, to give V(V) with n × catecholate, at a net charge of +1", "what_changes": "the number of ligands, n", "about": "These values are gathered from the members' own records, and the series may have further members that aren't given here. A pair of members is compared in the methods that have both. The methods disagree on it if two put it in opposite orders, each by more than any stated margin, and it's otherwise too close to tell if one is within that margin. Signs are counted likewise. A percentage is null where the mean size is within the margin. Agreement between methods doesn't show that they're right.", "quantities": [{"quantity": "log₁₀ K of exchange, with 12 outer waters", "methods_and_checks": ["Single points in def2-TZVPD and SMD water, with any CCSD(T) in a local approximation (DLPNO) and near its basis limit, on B3LYP-D4's structures and vibrations of the lowest forms that a learned potential proposed, at 25 °C. Any CCSD(T) has ωB97M-V's outer waters. All methods share their arrangements, which scatter by about 6 kJ/mol a solute, so small differences between members may be chance. We found too few measured constants of this sort to check it. As a rough guide, this is the check of our binding constants. Against 553 binding constants that were measured, or follow from measured constants, ωB97M-V's values with 12 outer waters were 2.5 powers of ten off on average (50% of their mean size), with a mean error of +1.8.", {"for": ["n = 1"], "about": "The local approximation can err more for a metal's oxo ions than for other species. On seven such reactions it was within 0.04 eV of canonical CCSD(T) for four, and off by 1.0, 2.2 and 2.3 powers of ten for the rest, the last being for HMnO₄'s pKa with no outer waters, which it puts at −2.0 against the canonical −4.3 (about 50% off)."}], "members": [{"member": "n = 1", "note": "[VO₂(H₂O)₄]⁺ + C₆H₆O₂ ⇌ [VO(C₆H₅O₂)(OH)(H₂O)₂]⁺ + 2 H₂O.", "ωB97M-V": 2.2, "PBE0-D3(BJ)": 4.2, "r²SCAN-D4": 4.7}, {"member": "n = 2", "note": "[VO(C₆H₅O₂)(OH)(H₂O)₂]⁺ + C₆H₆O₂ ⇌ [VO(C₆H₅O₂)₂(H₂O)₂]⁺ + H₂O.", "ωB97M-V": -1.7, "PBE0-D3(BJ)": 1.0, "r²SCAN-D4": -0.1}]}, {"quantity": "log₁₀ K of exchange, with no outer waters", "methods_and_checks": ["Single points in def2-TZVPD and SMD water, with any CCSD(T) in a local approximation (DLPNO) and near its basis limit, on B3LYP-D4's structures and vibrations of the lowest forms that a learned potential proposed, at 25 °C. Each species' form was chosen by ωB97M-V, allowing for outer waters, and so needn't be its lowest without them, or in another method. We found too few measured constants of this sort to check it. As a rough guide, this is the check of our binding constants. Against 553 binding constants that were measured, or follow from measured constants, ωB97M-V's values with no outer waters were 9.3 powers of ten off on average (185% of their mean size), with a mean error of +9.3.", {"for": ["n = 1"], "about": "The local approximation can err more for a metal's oxo ions than for other species. On seven such reactions it was within 0.04 eV of canonical CCSD(T) for four, and off by 1.0, 2.2 and 2.3 powers of ten for the rest, the last being for HMnO₄'s pKa with no outer waters, which it puts at −2.0 against the canonical −4.3 (about 50% off)."}], "members": [{"member": "n = 1", "note": "[VO₂(H₂O)₄]⁺ + C₆H₆O₂ ⇌ [VO(C₆H₅O₂)(OH)(H₂O)₂]⁺ + 2 H₂O.", "ωB97M-V": 0.5, "PBE0-D3(BJ)": 2.7, "r²SCAN-D4": 3.9, "LC-ωPBE-D3(BJ)": 0.7}, {"member": "n = 2", "note": "[VO(C₆H₅O₂)(OH)(H₂O)₂]⁺ + C₆H₆O₂ ⇌ [VO(C₆H₅O₂)₂(H₂O)₂]⁺ + H₂O.", "ωB97M-V": 0.2, "PBE0-D3(BJ)": 0.8, "r²SCAN-D4": 1.2, "LC-ωPBE-D3(BJ)": 0.4}]}, {"quantity": "the product's shortest bond from the centre to that ligand, in Å", "methods_and_checks": ["B3LYP-D4 in C-PCM water, with no outer waters. Each species' form was chosen by ωB97M-V, allowing for outer waters, and so needn't be its lowest without them, or in another method."], "members": [{"member": "n = 1", "note": "In [VO(C₆H₅O₂)(OH)(H₂O)₂]⁺.", "B3LYP-D4": 1.812}, {"member": "n = 2", "note": "In [VO(C₆H₅O₂)₂(H₂O)₂]⁺.", "B3LYP-D4": 1.812}]}]}